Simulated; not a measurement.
{"formula": "CaAl2O(BO3)2", "space_group": "R-3c", "property": "point defect", "of": {"defect": "O vacancy", "site": ["O", "6a", 0, 0, 0.25]}, "method": {"name": "r²SCAN supercell at one k-point, searched from several starting structures in PBEsol, corrected for its size, and set against HSE06's band edges", "program": "VASP 6.6.1, with our DFT code for the band edges and the permittivity, and pydefect 0.10.1 for the correction", "known_error": "Seven anion vacancies' levels were 0.6 eV from measured ones on average; formation energies were 0.5 eV off for Schottky and Frenkel pairs, nearly all in halides, and a like calculation of neutral oxygen vacancies was 0.8 eV off."}, "notes": ["The remaining notes are on the crystal's structure and ground state.", "The gap in r²SCAN is typically 20 to 30% too narrow, by our tests."], "caution": "Some of these results are doubtful; see the notes after them.", "structure": {"cell": {"a": 4.821, "c": 46.675}, "sites": [["Ca", "6b", 0, 0, 0], ["Al", "12c", 0, 0, 0.2141], ["B", "12c", 0, 0, 0.1343], ["O", "6a", 0, 0, 0.25], ["O", "36f", 0.0316, 0.4032, 0.0314]], "relaxed_in": "r²SCAN", "starting_structure": "a calculated one from the Materials Project"}, "values": {"host_band_gap_eV": 6.59, "stable_charges": [2, 0], "further_charges_may_be_stable": true, "transition_levels": [{"charges": "+2/0", "above_valence_band_eV": 2.89, "below_conduction_band_eV": 3.7}], "formation_energy_with_fermi_level_at_valence_band_top_eV": {"+2": -4.27, "+1": -0.98, "0": 1.51}, "formation_energy_with_fermi_level_in_mid_gap_eV": 1.51, "growth_for_these_energies": {"favours_the_defect": "most", "chemical_potentials_from_elements_at_0_K_eV": {"O": -4.4}, "in_equilibrium_with": ["the phases into which the crystal would decompose, in its place", "solid CaB₂O₄ from the Materials Project", "solid B₆O from the Materials Project", "solid Ca₂B₂O₅ from the Materials Project"]}, "opposite_growth": {"chemical_potentials_from_elements_at_0_K_eV": {"O": -1.1}, "in_equilibrium_with": ["the phases into which the crystal would decompose, in its place", "O₂ gas at 1000 K and 1 bar"], "adds_to_formation_energy_eV": 3.3}, "capture_of_a_carrier": {"charge_before": 2, "captures": "electron", "zero_phonon_line_eV": 3.3, "relaxation_energy_eV": 2.58, "mean_phonon_energy_meV": null, "huang_rhys_factor": null, "classical_barrier_to_nonradiative_capture_eV": null, "emission_peak_if_radiative_eV": null, "emission_width_at_300_K_eV": null}}, "ground_state": {"method": "r²SCAN", "program": "our DFT code", "energy_above_hull_meV_per_atom": 20, "magnetic_order": "none"}, "notes_on_the_results": {"notes": ["Charges from +2 to 0 were calculated, in a supercell of 96 atoms whose images lie 9.6 Å apart. There, at one mean-value k-point, away from Γ, VASP relaxed about 13 defect structures with PBEsol, and then, with r²SCAN, the best at each charge that the defect held. A relaxation stops, often at its first step in the second functional, once it is predicted to gain under 4 meV more in the first or 8 meV in the second, and that gain is counted. One that runs out of steps may have up to 50 meV left. The size correction (after Kumagai and Oba) uses a static permittivity of 4.1 to 6.3 by axis. Of two sites it is on the one that is lowest at a charge of +2, by 0.78 eV in PBEsol. Its other charges were started only there, and on another site its levels may differ.", "Aligned by the mean electrostatic potential, HSE06's valence-band top lies 0.81 eV below r²SCAN's, and its conduction-band bottom 0.31 eV above r²SCAN's, whose gap is 5.47 eV with the supercell's settings. Unless it is said below, a deep level stays put while those edges move, so its depth changes by that edge's shift.", "The level (+2/0) takes more than one electron at once (negative U), and there the charge +1 lies 0.40 eV higher.", "At a charge of +2, one O atom nearby moves 2.0 Å, to lie between two empty sites, and then has 1 B at 1.47 Å and 2 Al at 1.84 Å, while 3 other O atoms move 1.1 to 1.8 Å. At a charge of 0, its 2 nearest Al (at first 1.68 Å away) move about 0.3 Å inwards.", "These energies put the crystal 20 meV per atom above its competing phases of other formulas, which is within the functional's error, so it is taken as level with them, which narrows the chemical potentials' range or fixes them.", "At a charge of +2 the defect can capture an electron from the conduction-band bottom, which frees 3.30 eV. The atoms then move, and give 2.58 eV to phonons, so the emission peaks at 0.72 eV. Of that relaxation, 0.27 eV is the correction for the cell's size, mostly for the ions' polarisation beyond it. The motion and its forces are only those within the cell. By the forces that set off that motion, the phonons' mean energy is 22 meV, and so the Huang–Rhys factor is 117. That makes the band 0.56 eV wide at half its height in the cold, and 0.89 eV at 300 K. The two states' parabolas cross 0.05 eV up, which is the classical barrier to capture without light. Any error in HSE06's gap passes into these energies. This capture is at the level (+2/+1), 3.29 eV above the valence-band top and 3.30 eV below the conduction-band bottom. That isn't among the levels above, since the state at a charge of +1 misses being stable by 0.40 eV where it comes nearest. In that state, with one unpaired electron and 49% of the atoms' spin on two Al, its 2 nearest Al (at first 1.68 Å away) move about 0.1 Å inwards. The final charge also has a metastable structure, and it wasn't tested whether the atoms would pass through that. If they do, the relaxation energy includes the further fall from it, and one pair of parabolas doesn't describe the move. So the phonons' energy, the Huang–Rhys factor, the width and the barrier are in doubt. By these energies so much of what the capture frees goes to phonons that it would hardly give light, so its peak and width are only for information. The electron is taken from its band's edge, though by this method it first traps itself in this crystal, by 0.39 eV, which would lower the zero-phonon line by as much. In our tests in GaN, this method's emission peaks were 0.15 to 0.9 eV too low.", "No run was made at a negative charge, since the search stops where PBEsol shows no level of the defect's own for more electrons, so such a state isn't ruled out.", "O₂ is taken as no richer than at 1000 K and 1 bar, and all else is at 0 K. With the Fermi level less than 2.13 eV above the valence-band top its energy is below zero, so it would form until it had pushed the Fermi level back.", "Only the nearest neighbours are listed, so longer bonds may be left out. HSE06 often makes so wide a gap too narrow, by a few tenths of an eV or, in the widest, by over 2 eV, so levels may lie further from one edge or both than is given, and one just inside the true gap may be missed. The edges' error also passes into the formation energies of charged states, and of those with a shallow or localised carrier.", "At +2 the search also started with the cation that has lost its O bonded to another anion nearby. The sites were compared without such starts, which only the reported one had. Where that left a charge with several likely forms, r²SCAN relaxed each, and chose among them. A lower form that none of the starts leads to isn't ruled out."]}, "run_times": {"this_property": ["Our DFT code, r²SCAN single point (24 atoms, 49 k-points): 8 s on 4 vCPUs (Intel Xeon 6975P-C).", "Our DFT code, HSE06 single point (24 atoms, 16 k-points): 17 s on 16 vCPUs (AMD EPYC).", "Our DFT code, r²SCAN single point with band energies (24 atoms, 100 k-points, bands at 4 k-points): 10 s on 4 vCPUs (AMD EPYC).", "Our DFT code, r²SCAN DFPT Γ-point phonons, permittivity and Born charges with their ground state (24 atoms, 49 k-points, further k-points of its own for the field's response): 34 s on 16 vCPUs (AMD EPYC).", "pydefect, finite-size charge corrections, 14 runs: 2 to 4 s each on 4 vCPUs, summing to 40 s.", "Its runs, timed or not, include those on the perfect crystal, and any on an element, but not those behind its hull of competing phases."]}}